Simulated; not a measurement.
{"molecule": "NiCl2(OMe2)", "what": "How dichloro(dimethyl ether)nickel ionises, takes up an electron and breaks into ions, in the gas", "formula": "C2H6Cl2NiO", "ligands": {"OMe2": "dimethyl ether"}, "about": "Each species is calculated as one molecule in vacuum, in its lowest form found. Molecules are chosen to fill series, and some have never been made.", "series": ["The ions of MCl2(OMe2), in the gas", "The ions of NiCl2L (L neutral), in the gas", "Ions by the loss of Cl from MCl2(OMe2), in the gas", "Ions by the loss of Cl from NiCl2L (L neutral), in the gas", "Ions by the loss of OMe2 from MCl2(OMe2), in the gas", "Ions by the loss of L from NiCl2L (L neutral), in the gas"], "method": {"program": "PySCF 2.15.1, with density fitting. Our own code converges most of its orbitals, by direct minimisation, moves the atoms, and does some of its sums in a faster order.", "structures": "Relaxed in ωB97X-D3(BJ) and def2-TZVP (def2-SVP on C and H past 12 atoms), with core potentials beyond Kr, and with diffuse s and p functions for an anion. Differences of its forces gave the harmonic vibrations. Hirshfeld's charges and spins rest on spherical, spin-restricted Hartree–Fock atoms in their ground configurations, with fractional fillings.", "search": "A neutral's shapes, conformers and spins were searched with the learned potential OrbMol-v2, and then with DFT. Each ion was relaxed in its likely spins, first in def2-SVP, from the neutral's structure, from forms that the potential proposed and, with up to 8 atoms, from stretched and bent ones. It's the lowest form that any start reached, even if its bonds changed. Other isomers weren't searched for, and may lie lower. For NiCl2(OMe2)⁻ and NiCl(OMe2)⁻, a low form with other bonds that the search had passed over was then tried in ωB97M-V. Whatever its spin, such a further form is given only if, with the shared terms, it's over 0.05 eV below the first in ωB97M-V, and below it in another functional too.", "energies": "Differences of single points on those structures, with all electrons and scalar relativity (X2C), in x2c-TZVPPall with diffuse s, p and d functions (on H, x2c-TZVPall with a diffuse s). Each electronic state is the lowest found in ωB97X-D3(BJ), and the other methods start from it. Open shells are unrestricted, and so is a singlet where that was found to lower it. The main method is ωB97M-V, whose VV10 term is added after convergence, and B2GP-PLYP is a double hybrid. Each species has the spin that is lowest in ωB97M-V, unless all three other functionals put another lower. PBE0, and r²SCAN more so, tend to spread a hole or an extra electron too widely, which makes such ions too stable. An anion counts only if it holds its electron, in ωB97M-V and at its own structure, since the energy of one that doesn't depends on the basis.", "CCSD(T)": "On BHandHLYP's determinant of the same state, in x2c-QZVPPall with diffuse s to f functions (on H, x2c-TZVPPall with diffuse s and p). The empty orbitals are cut to the natural ones with fillings over about 10⁻⁴, and MP2 adds the rest. The valence is correlated, with the outer core of groups 1 to 12 and the filled d shell of groups 13 and 14. It isn't extrapolated to a complete basis.", "shared_terms": "Every method's value includes the same spin–orbit shift, from two-component X2C with Boettger's screening, in a split-valence basis, with 30% exact and 70% non-collinear Slater exchange, whose spin part is scaled where a transition metal's spin would otherwise change. In tests that scaling itself lowered a state by up to 0.14 eV (2% of an ionisation energy), and which states had it isn't recorded. The shift can also miss much of a degenerate level's lowering, which matters most in small radicals of heavy metals. Adiabatic values and thresholds are for 0 K, with the same unscaled zero-point energies. Vertical ones have none. An affinity is positive where the anion lies below the neutral.", "neutrals_whose_search_was_refined_in_PBE0-D3(BJ)_in_dft": ["NiCl2(OMe2)", "NiCl2", "Me2O"]}, "checks_against_measurements": ["On 24 measured vertical ionisation energies of transition metals' compounds (d⁰ and d¹⁰ halides and oxides, metallocenes and two carbonyls), ωB97M-V is off by a mean of 0.22 eV (2.3%), which passes the limit of 5% that was set beforehand, as do its trends. It had no case like this one, so this counts as unchecked.", "On 23 measured adiabatic ionisation energies of transition metals' compounds (small oxides, carbonyls, Cp compounds and three monofluorides), ωB97M-V is off by a mean of 0.22 eV (2.9%), which passes the limit of 5% that was set beforehand, as do its trends. It had no case like this one, so this counts as unchecked.", "On 36 measured adiabatic electron affinities of transition metals' compounds (mostly oxides and carbonyls, with only two halides), ωB97M-V is off by a mean of 0.20 eV (9.8%), which passes the limit of 12% that was set beforehand, as do its trends. It had no case like this one, so this counts as unchecked.", "On 14 measured vertical detachment energies (two thirds of them of metal halides' closed-shell anions), ωB97M-V is off by a mean of 0.13 eV (2.7%), but that is too few to judge. It gave no value for 1 more. Its mean signed error is -2.0%, and its largest is 0.22 eV. Its differences between related molecules are 17% off, and 5 of the 5 that are clearly not zero have the right sign. The other methods' mean errors are PBE0-D3(BJ) 11.1% on 14, r²SCAN-D4 15.0% on 14, B2GP-PLYP-D3(BJ) 5.4% on 14, CCSD(T) 1.2% on 14.", "On 16 measured thresholds of dissociative ionisation (of halomethanes, three hydrides and three carbonyls), ωB97M-V is off by a mean of 0.25 eV (2.1%), which passes the limit of 3% that was set beforehand, as do its trends. It had no case like this one, so this counts as unchecked.", "Vertical affinities and the other thresholds have no check of their own."], "check_of_the_search": "120 of these molecules, of up to 25 atoms, were drawn at random and calculated again from other starts, with twice the search. Of 63 main-group ones, 59 kept their ionisation energies and adiabatic affinity within 0.05 eV (about 0.5% of an ionisation energy), and in 1 a value changed by over 0.2 eV or only one search found the ion. Of 57 with a transition metal, 54 kept their ionisation energies and adiabatic affinity within 0.05 eV (about 0.5% of an ionisation energy), and in none a value changed by over 0.2 eV or only one search found the ion.", "check_in_a_second_code": "Psi4 1.11 repeated ωB97M-V's single points for 56 small molecules drawn at random, from its own first guess and with no search for the electronic state. Of 99 adiabatic ionisation energies and affinities, 88 agree within 0.02 eV (about 0.2% of an ionisation energy, or 1% of an affinity), and 9 differ by over 0.1 eV. In 8 of those Psi4's total energies are the higher, as they would be if it stopped in a higher state. The median difference is 0.3 meV. ", "doubts": ["Some of these results are doubtful; see the notes after them."], "ionisation": {"vertical_ionisation_energy": {"eV": {"ωB97M-V": 10.29, "PBE0-D3(BJ)": 9.88, "r²SCAN-D4": 9.4, "B2GP-PLYP-D3(BJ)": 10.45, "CCSD(T)": 10.27}, "agreement": "They agree on its sign, and span 1.05 eV (10% of ωB97M-V's).", "of_which_eV": {"spin–orbit": -0.01}}, "adiabatic_ionisation_energy": {"eV": {"ωB97M-V": 9.79, "PBE0-D3(BJ)": 9.59, "r²SCAN-D4": 9.5, "B2GP-PLYP-D3(BJ)": 9.81, "CCSD(T)": 9.84}, "agreement": "They agree on its sign, and span 0.34 eV (3% of ωB97M-V's).", "of_which_eV": {"zero-point": -0.01, "spin–orbit": 0.0}}, "the_ion's_relaxation_from_the_neutral's_structure_in_ωB97M-V_eV": -0.5, "the_orbital_that_is_emptied_in_ωB97M-V": {"percent_on": {"Cl 3p": 75, "Ni 3d": 24}, "rms_radius_Å": 2.1, "without_that_electron_it_is_a": "quartet"}}, "attachment": {"vertical_electron_affinity": {"eV": {"ωB97M-V": 1.93, "PBE0-D3(BJ)": 1.86, "r²SCAN-D4": 1.82, "B2GP-PLYP-D3(BJ)": 2.38, "CCSD(T)": 2.07}, "agreement": "They agree on its sign, and span 0.56 eV (29% of ωB97M-V's).", "of_which_eV": {"spin–orbit": 0.0}}, "adiabatic_electron_affinity": {"the_ion_is": "loosely held pieces", "eV": {"ωB97M-V": 2.29, "PBE0-D3(BJ)": 2.22, "r²SCAN-D4": 2.05, "B2GP-PLYP-D3(BJ)": 2.67, "CCSD(T)": 2.32}, "agreement": "They agree on its sign, and span 0.62 eV (27% of ωB97M-V's).", "of_which_eV": {"zero-point": 0.05, "spin–orbit": 0.03}}, "anion's_vertical_detachment_energy": {"the_ion_is": "loosely held pieces", "eV": {"PBE0-D3(BJ)": 3.13, "r²SCAN-D4": 2.96, "B2GP-PLYP-D3(BJ)": 3.71, "CCSD(T)": 3.43}, "of_which_eV": {"spin–orbit": 0.03}}, "the_ion's_relaxation_from_the_neutral's_structure_in_ωB97M-V_eV": -0.27, "the_extra_electron's_orbital_in_the_relaxed_anion_in_ωB97M-V": {"percent_on": {"Ni 3d": 88, "Cl 3p": 11}, "rms_radius_Å": 1.1, "without_that_electron_it_is_a": "triplet"}, "notes": ["NiCl2(OMe2)⁻ has 1 stretched or broken Ni–O bond (4.19 Å). Without the long bond, its pieces are NiCl2 (Hirshfeld charge -0.91) and C2H6O (Hirshfeld charge -0.09).", "A spectrum is unlikely to show the adiabatic value, since that form is so unlike the neutral, and a barrier may lie between them.", "In ωB97M-V a doublet form of NiCl2(OMe2)⁻ with the neutral's bonds lies 0.17 eV higher at 0 K, and gives an affinity of 2.12 eV."]}, "breaking": {"a_threshold_is": "The least energy that an electron has to bring, for two parts at rest in their lowest forms. An ion can appear later than that, since no barrier or rate of breaking is calculated, and attachment happens only at the molecule's resonances, which aren't calculated either. A negative threshold means that the step gives out energy. To break a bond into neutrals or an ion pair, an electron usually has to excite the molecule first, which can take several eV more than the energy given. Only the breaks that are listed were calculated, and another, such as one within a ligand or the loss of H2 or HX, may need less.", "breaks": [{"parts": [{"species": "NiCl(OMe2)", "name": "chloro(dimethyl ether)nickel", "spins": {"NiCl(OMe2)": "doublet", "NiCl(OMe2)⁺": "triplet", "NiCl(OMe2)⁻": "triplet"}, "in_ωB97M-V_eV": {"adiabatic ionisation energy": 7.64}, "notes": ["NiCl(OMe2)⁻ has 1 stretched or broken Ni–O bond (4.70 Å). Without the long bond, its pieces are NiCl (Hirshfeld charge -0.87) and C2H6O (Hirshfeld charge -0.13).", "In the search's def2-SVP, the lowest form with the neutral's bonds is a triplet 0.2 eV higher, which may not be a minimum."]}, {"species": "Cl", "name": "chlorine atom", "spins": {"Cl": "doublet", "Cl⁺": "triplet", "Cl⁻": "singlet"}, "in_ωB97M-V_eV": {"adiabatic ionisation energy": 12.99, "adiabatic electron affinity": 3.59}}], "thresholds": [{"bond dissociation energy at 0 K": "NiCl2(OMe2) → NiCl(OMe2) + Cl", "eV": {"ωB97M-V": 3.36, "PBE0-D3(BJ)": 3.4, "r²SCAN-D4": 3.61, "B2GP-PLYP-D3(BJ)": 2.83, "CCSD(T)": 3.2}, "agreement": "They agree on its sign, and span 0.78 eV (23% of ωB97M-V's).", "of_which_eV": {"zero-point": -0.04, "spin–orbit": -0.06}}, {"dissociative ionisation": "e⁻ + NiCl2(OMe2) → NiCl(OMe2)⁺ + Cl + 2 e⁻", "eV": {"ωB97M-V": 11.0, "PBE0-D3(BJ)": 10.92, "r²SCAN-D4": 11.0, "B2GP-PLYP-D3(BJ)": 10.93, "CCSD(T)": 10.96}, "agreement": "They agree on its sign, and span 0.08 eV (1% of ωB97M-V's).", "of_which_eV": {"zero-point": -0.04, "spin–orbit": -0.05}, "dissociation_energy_of_NiCl2(OMe2)⁺_into_these_in_ωB97M-V_eV": 1.21}, {"dissociative ionisation": "e⁻ + NiCl2(OMe2) → NiCl(OMe2) + Cl⁺ + 2 e⁻", "eV": {"ωB97M-V": 16.34, "PBE0-D3(BJ)": 16.37, "r²SCAN-D4": 16.64, "B2GP-PLYP-D3(BJ)": 15.71, "CCSD(T)": 16.1}, "agreement": "They agree on its sign, and span 0.93 eV (6% of ωB97M-V's).", "of_which_eV": {"zero-point": -0.04, "spin–orbit": -0.04}, "dissociation_energy_of_NiCl2(OMe2)⁺_into_these_in_ωB97M-V_eV": 6.56}, {"dissociative attachment": "e⁻ + NiCl2(OMe2) → NiCl(OMe2)⁻ (as loosely held pieces) + Cl", "of_which_eV": {"zero-point": -0.1, "spin–orbit": -0.05}, "dissociation_energy_of_NiCl2(OMe2)⁻_into_these_in_ωB97M-V_eV": 5.35}, {"dissociative attachment": "e⁻ + NiCl2(OMe2) → NiCl(OMe2) + Cl⁻", "eV": {"ωB97M-V": -0.23, "PBE0-D3(BJ)": -0.12, "r²SCAN-D4": 0.04, "B2GP-PLYP-D3(BJ)": -0.68, "CCSD(T)": -0.32}, "agreement": "They leave its sign open, as one is within 0.05 eV of zero, and span 0.72 eV (313% of ωB97M-V's).", "of_which_eV": {"zero-point": -0.04, "spin–orbit": -0.02}, "dissociation_energy_of_NiCl2(OMe2)⁻_into_these_in_ωB97M-V_eV": 2.06}, {"ion pair": "e⁻ + NiCl2(OMe2) → NiCl(OMe2)⁺ + Cl⁻ + e⁻", "eV": {"ωB97M-V": 7.41, "PBE0-D3(BJ)": 7.4, "r²SCAN-D4": 7.43, "B2GP-PLYP-D3(BJ)": 7.42, "CCSD(T)": 7.44}, "agreement": "They agree on its sign, and span 0.04 eV (1% of ωB97M-V's).", "of_which_eV": {"zero-point": -0.04, "spin–orbit": -0.01}}]}, {"parts": [{"species": "NiCl2", "name": "nickel dichloride", "spins": {"NiCl2": "triplet", "NiCl2⁺": "doublet", "NiCl2⁻": "doublet"}, "in_ωB97M-V_eV": {"adiabatic ionisation energy": 11.39, "adiabatic electron affinity": 2.96}}, {"species": "Me2O", "name": "dimethyl ether", "spins": {"Me2O": "singlet", "Me2O⁺": "doublet"}, "in_ωB97M-V_eV": {"adiabatic ionisation energy": 9.73}, "notes": ["No form of Me2O⁻ was found that holds its electron and lies less than 1 eV above Me2O, in ωB97X-D3(BJ) and without zero-point energy."]}], "thresholds": [{"bond dissociation energy at 0 K": "NiCl2(OMe2) → NiCl2 + Me2O", "eV": {"ωB97M-V": 0.91, "PBE0-D3(BJ)": 0.85, "r²SCAN-D4": 0.83, "B2GP-PLYP-D3(BJ)": 1.0, "CCSD(T)": 1.0}, "agreement": "They agree on its sign, and span 0.17 eV (19% of ωB97M-V's).", "of_which_eV": {"zero-point": -0.06, "spin–orbit": -0.01}}, {"dissociative ionisation": "e⁻ + NiCl2(OMe2) → NiCl2⁺ + Me2O + 2 e⁻", "eV": {"ωB97M-V": 12.29, "PBE0-D3(BJ)": 12.11, "r²SCAN-D4": 12.18, "B2GP-PLYP-D3(BJ)": 12.43, "CCSD(T)": 12.57}, "agreement": "They agree on its sign, and span 0.46 eV (4% of ωB97M-V's).", "of_which_eV": {"zero-point": -0.07, "spin–orbit": -0.01}, "dissociation_energy_of_NiCl2(OMe2)⁺_into_these_in_ωB97M-V_eV": 2.5}, {"dissociative ionisation": "e⁻ + NiCl2(OMe2) → NiCl2 + Me2O⁺ + 2 e⁻", "eV": {"ωB97M-V": 10.64, "PBE0-D3(BJ)": 10.43, "r²SCAN-D4": 10.3, "B2GP-PLYP-D3(BJ)": 10.82, "CCSD(T)": 10.92}, "agreement": "They agree on its sign, and span 0.62 eV (6% of ωB97M-V's).", "of_which_eV": {"zero-point": -0.17, "spin–orbit": -0.01}, "dissociation_energy_of_NiCl2(OMe2)⁺_into_these_in_ωB97M-V_eV": 0.85}, {"dissociative attachment": "e⁻ + NiCl2(OMe2) → NiCl2⁻ + Me2O", "eV": {"ωB97M-V": -2.05, "PBE0-D3(BJ)": -1.98, "r²SCAN-D4": -1.8, "B2GP-PLYP-D3(BJ)": -2.44, "CCSD(T)": -2.05}, "agreement": "They agree on its sign, and span 0.64 eV (31% of ωB97M-V's).", "of_which_eV": {"zero-point": -0.07, "spin–orbit": -0.03}, "dissociation_energy_of_NiCl2(OMe2)⁻_into_these_in_ωB97M-V_eV": 0.24}, {"ion pair": "e⁻ + NiCl2(OMe2) → NiCl2⁻ + Me2O⁺ + e⁻", "eV": {"ωB97M-V": 7.68, "PBE0-D3(BJ)": 7.61, "r²SCAN-D4": 7.66, "B2GP-PLYP-D3(BJ)": 7.38, "CCSD(T)": 7.87}, "agreement": "They agree on its sign, and span 0.49 eV (6% of ωB97M-V's).", "of_which_eV": {"zero-point": -0.18, "spin–orbit": -0.03}}]}], "notes": ["In ωB97M-V the lowest dissociative ionisation here is e⁻ + NiCl2(OMe2) → NiCl2 + Me2O⁺ + 2 e⁻, at 10.64 eV. It's the lowest in the other methods too.", "In ωB97M-V the lowest dissociative attachment here is e⁻ + NiCl2(OMe2) → NiCl2⁻ + Me2O, at -2.05 eV. It's the lowest in the other methods too."]}, "structures": [{"species": "NiCl2(OMe2)", "spin": "triplet", "⟨S²⟩_in_ωB97M-V": 2.01, "spins_relaxed": ["singlet", "triplet"], "in_ωB97X-D3(BJ)": {"parts": [{"part": "Ni", "count": 1, "Hirshfeld_charge_e": 0.38, "Hirshfeld_spin": 1.72}, {"part": "Cl", "count": 2, "distances_Å": {"Ni–Cl": 2.134}, "Hirshfeld_charge_e": -0.28, "Hirshfeld_spin": 0.12}, {"part": "OMe2", "count": 1, "distances_Å": {"Ni–O": 2.031}, "Hirshfeld_charge_e": 0.19, "Hirshfeld_spin": 0.05}], "angles_degrees": {"Cl–Ni–Cl": [152], "Cl–Ni–O": [103]}, "zero_point_energy_eV": 2.314, "atoms_Å": "Ni 0.000 0.000 0.000; Cl 1.149 0.164 1.791; Cl -1.796 -0.487 -1.045; C 1.117 -0.511 -2.769; O 1.413 -0.009 -1.459; C 2.805 -0.122 -1.136; H 0.060 -0.347 -2.951; H 1.342 -1.581 -2.817; H 1.724 0.031 -3.499; H 3.098 -1.176 -1.117; H 2.949 0.320 -0.155; H 3.386 0.414 -1.891"}}, {"species": "NiCl2(OMe2)⁺", "spin": "doublet", "⟨S²⟩_in_ωB97M-V": 1.57, "spins_relaxed": ["doublet", "quartet"], "electronic_energies_of_other_low_spins_over_this_one_eV": {"quartet": {"ωB97M-V": 0.09, "PBE0-D3(BJ)": -0.1, "r²SCAN-D4": -0.58, "B2GP-PLYP-D3(BJ)": 0.17}}, "starts_relaxed": {"by the learned potential": 44, "by DFT": 6}, "in_ωB97X-D3(BJ)": {"parts": [{"part": "Ni", "count": 1, "Hirshfeld_charge_e": 0.51, "Hirshfeld_spin": 1.61}, {"part": "Cl", "count": 1, "distances_Å": {"Ni–Cl": 2.188}, "Hirshfeld_charge_e": 0.04, "Hirshfeld_spin": -0.38}, {"part": "Cl", "count": 1, "distances_Å": {"Ni–Cl": 2.122}, "Hirshfeld_charge_e": 0.04, "Hirshfeld_spin": -0.31}, {"part": "OMe2", "count": 1, "distances_Å": {"Ni–O": 1.889}, "Hirshfeld_charge_e": 0.42, "Hirshfeld_spin": 0.08}], "angles_degrees": {"Cl–Ni–Cl": [75], "Cl–Ni–O": [115, 149]}, "zero_point_energy_eV": 2.309, "atoms_Å": "Ni 0.000 0.000 0.000; Cl -2.140 0.455 0.018; Cl -0.848 -1.349 1.402; C 0.135 0.547 -2.894; O 0.857 0.282 -1.659; C 2.215 -0.186 -1.877; H -0.847 0.923 -2.618; H 0.049 -0.382 -3.459; H 0.689 1.299 -3.456; H 2.186 -1.119 -2.441; H 2.672 -0.345 -0.899; H 2.763 0.584 -2.420"}}, {"species": "NiCl2(OMe2)⁻", "spin": "doublet", "⟨S²⟩_in_ωB97M-V": 0.76, "spins_relaxed": ["doublet", "quartet"], "starts_relaxed": {"by the learned potential": 26, "by DFT": 4}, "in_ωB97X-D3(BJ)": {"parts": [{"part": "Ni", "count": 1, "Hirshfeld_charge_e": -0.05, "Hirshfeld_spin": 0.95}, {"part": "Cl", "count": 2, "distances_Å": {"Ni–Cl": 2.158}, "Hirshfeld_charge_e": -0.43, "Hirshfeld_spin": 0.03}, {"part": "OMe2", "count": 1, "distances_Å": {"Ni–O": 4.191}, "Hirshfeld_charge_e": -0.09, "Hirshfeld_spin": -0.01}], "angles_degrees": {"Cl–Ni–Cl": [177], "Cl–Ni–O": [88, 89]}, "zero_point_energy_eV": 2.26, "atoms_Å": "Ni 0.000 0.000 0.000; Cl 0.946 1.505 1.223; Cl -0.919 -1.455 -1.303; C 1.716 1.314 -2.858; O 0.860 2.307 -3.392; C -0.328 2.413 -2.628; H 1.228 0.330 -2.856; H 2.607 1.282 -3.489; H 2.001 1.551 -1.825; H -0.941 3.189 -3.091; H -0.878 1.463 -2.619; H -0.107 2.686 -1.588"}}], "notes_on_the_results": {"doubts": ["The double hybrid lies 0.63 eV outside the other functionals' range for e⁻ + NiCl2(OMe2) → NiCl(OMe2) + Cl⁺ + 2 e⁻. Either side may be wrong, as where one determinant describes a species badly.", "The methods disagree on the spin of NiCl2(OMe2)⁺: the quartet is lower in PBE0-D3(BJ) and r²SCAN-D4, by up to 0.58 eV. The relaxed NiCl2(OMe2)⁺ is taken as the doublet in every method.", "In ωB97M-V, NiCl2(OMe2)⁺ is a mixture of spins (⟨S²⟩ is 1.57, against 0.75 for a pure doublet), and no energy is corrected for that.", "The methods disagree on the spin of NiCl(OMe2)⁻: the singlet is lower in B2GP-PLYP-D3(BJ), by up to 0.50 eV. The relaxed NiCl(OMe2)⁻ is taken as the triplet in every method.", "In CCSD(T), NiCl(OMe2)⁻ slid away from the electronic state that it started in.", "The methods disagree on the spin of NiCl2⁺: the quartet is lower in PBE0-D3(BJ) and r²SCAN-D4, by up to 0.57 eV. The relaxed NiCl2⁺ is taken as the doublet in every method.", "The methods disagree on the spin of NiCl2⁺: in CCSD(T) the quartet, at the neutral's structure, is 0.12 eV below the relaxed doublet that is given, in electronic energy.", "In ωB97M-V, NiCl2⁺ is a mixture of spins (⟨S²⟩ is 1.50, against 0.75 for a pure doublet), and no energy is corrected for that.", "In B2GP-PLYP-D3(BJ), NiCl2(OMe2)⁺ at the neutral's structure slid away from the electronic state that it started in.", "In r²SCAN-D4 the adiabatic ionisation energy is above the vertical one, by up to 0.10 eV in electronic energy, which a method's own lowest structures and states couldn't give. These are single points on ωB97X-D3(BJ)'s, so at least one of the two values is poor there."]}, "run_times": ["ωB97X-D3(BJ) relaxations of a neutral species, with its vibrations, and its single points in four functionals and with spin–orbit coupling, and its ions at that structure, its Hartree–Fock orbitals and its dipole in small fields, in PySCF (12 atoms): 2,030 s on 8 vCPUs (AMD EPYC).", "CCSD(T) in a quadruple-zeta basis, in PySCF, 6 runs (12 atoms): 2,674 to 8,752 s each on 32 vCPUs (AMD EPYC, Intel Xeon).", "search over the ions' shapes, conformers and spins, with the learned potential OrbMol-v2, 4 runs (3 to 12 atoms): 20 to 71 s each on 4 vCPUs (AMD EPYC).", "ωB97X-D3(BJ) relaxations of a cation, with its vibrations, and its single points in four functionals and with spin–orbit coupling, in PySCF (12 atoms): 2,445 s on 8 vCPUs (AMD EPYC).", "ωB97X-D3(BJ) relaxations of an anion, with its vibrations, and its single points in four functionals and with spin–orbit coupling, in PySCF (12 atoms): 3,030 s on 8 vCPUs (AMD EPYC).", "ωB97X-D3(BJ) relaxations of an anion, with its vibrations, and its single points in four functionals and with spin–orbit coupling, in PySCF, 4 runs (1 to 12 atoms): 13 to 2,766 s each on 4 vCPUs (AMD EPYC).", "search over shapes, conformers and spins, with the learned potential OrbMol-v2 (11 atoms): 31 s on 4 vCPUs (AMD EPYC).", "ωB97X-D3(BJ) relaxations of a neutral species, with its vibrations, and its single points in four functionals and with spin–orbit coupling, and its ions at that structure, its Hartree–Fock orbitals and its dipole in small fields, in PySCF, 4 runs (1 to 11 atoms): 20 to 2,072 s each on 4 vCPUs (AMD EPYC).", "CCSD(T) in a quadruple-zeta basis, in PySCF, 5 runs (11 atoms): 1,625 to 5,034 s each on 16 vCPUs (AMD EPYC).", "ωB97X-D3(BJ) relaxations of a cation, with its vibrations, and its single points in four functionals and with spin–orbit coupling, in PySCF, 4 runs (1 to 11 atoms): 14 to 1,109 s each on 4 vCPUs (AMD EPYC).", "ωB97X-D3(BJ) relaxations of an anion, with a single point in ωB97M-V, in PySCF (11 atoms): 117 s on 4 vCPUs (AMD EPYC).", "CCSD(T) in a quadruple-zeta basis, in PySCF, 5 runs (1 to 9 atoms): 6 to 179 s each on 4 vCPUs (AMD EPYC).", "CCSD(T) in a quadruple-zeta basis, in PySCF, 6 runs (3 atoms): 332 to 865 s each on 8 vCPUs (AMD EPYC, Intel Xeon).", "ωB97X-D3(BJ) relaxations of an anion, in PySCF (9 atoms): 27 s on 4 vCPUs (AMD EPYC)."]}